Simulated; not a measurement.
{"formula": "Sb2Se3", "space_group": "P2_1/c", "property": "lattice thermal conductivity", "of": {"temperature_K": 300}, "method": {"name": "the phonons' Boltzmann equation with three-phonon, four-phonon and isotope scattering, and wave-like tunnelling between branches, on forces from r²SCAN+rVV10", "program": "The DFT code, phono3py 4.13 and FourPhonon 1.3, with our own scripts for the force constants", "known_error": "In our test of r²SCAN+rVV10 near 300 K on 14 crystals of layers or chains, and none of molecules, it was typically a factor of 1.4 from the measured value, and mostly too high."}, "notes": ["The conductivity is a mean over directions, for the perfect lattice as it is at 0 K, whether or not that survives to this temperature.", "The force constants were fitted to the forces in 70 randomly displaced supercells, with Born charges found by perturbation theory with r²SCAN.", "Across weak bonds the value is the least sure: in three layered crystals, other random supercells moved it by 11 to 24%, and the ratio of the best direction to the worst by up to 37%.", "The strongest bonds set the cubic forces' share, which says little of a loosely held atom.", "The carriers' medians are weighted by the heat that each mode carries, and that of the free path needn't be the product of the other two. These medians follow whichever modes still carry the heat, so more scattering can raise them.", "The carriers' speed along a direction is only its part that way, and the figures that name no direction are of the mean.", "Branches are counted from the lowest at each wavevector.", "The phonons' mesh has 325 wavevectors, and a listed mode's share of the heat is that of all its equivalent wavevectors together. The modes nearest Γ also stand for the longer waves that the mesh misses, so their shares, and those of the lowest frequencies, depend on the mesh.", "Tunnelling between branches is in the conductivity, and is left out of the shares of the heat and of the medians.", "An element's sites are numbered in the order in which the structure lists them.", "Wavevectors q are in the reciprocal axes of the conventional cell.", "The values leave out spin–orbit coupling.", "The remaining notes are on the crystal's structure and ground state.", "Without spin–orbit coupling, a narrow gap in r²SCAN+rVV10 of a compound of Sb, Te, Hg or Tl can be too wide as well as too narrow."], "caution": "The crystal's structure or ground state is in some doubt; see the notes after the results.", "structure": {"cell": {"a": 4.282, "b": 10.232, "c": 13.724, "beta": 107.64}, "sites": [["Sb", "4e", 0.0932, 0.1746, 0.4886], ["Sb", "4e", 0.3639, 0.1816, 0.76], ["Se", "4e", 0.0968, 0.606, 0.6015], ["Se", "4e", 0.3455, 0.0909, 0.345], ["Se", "4e", 0.4089, 0.7021, 0.3798]], "relaxed_in": "r²SCAN+rVV10", "starting_structure": "a calculated one from the Open Quantum Materials Database"}, "values": {"conductivity_W_per_m_K": 1.2, "conductivity_by_axis_W_per_m_K": {"a": 1.2, "b": 0.57, "c": 1.7}, "isotopically_pure_conductivity_W_per_m_K": 1.2, "conductivity_in_100_nm_grains_W_per_m_K": 0.92, "conductivity_by_axis_within_one_100_nm_grain_W_per_m_K": {"a": 1.1, "b": 0.42, "c": 1.3}, "frequency_below_which_heat_is_carried_in_100_nm_grains_cm-1": {"50%": 33, "90%": 83}, "percent_of_heat_by_the_lowest_three_branches_in_100_nm_grains": 46, "lattice_thermal_diffusivity_mm2_per_s": 0.85, "isochoric_heat_capacity_MJ_per_m3_K": 1.4, "heat_carriers": {"median_free_path_nm": 20, "median_speed_km_per_s": 1.4, "median_lifetime_ps": 14, "percent_of_heat_capacity_that_carries_half_the_heat": 1.2}, "heat_carriers_along_the_best_direction": {"median_speed_km_per_s": 1.4, "median_lifetime_ps": 15, "percent_of_heat_capacity_that_carries_half_the_heat": 0.46}, "heat_carriers_along_the_worst_direction": {"median_speed_km_per_s": 0.96, "median_lifetime_ps": 20, "percent_of_heat_capacity_that_carries_half_the_heat": 0.27}, "frequency_below_which_heat_is_carried_cm-1": {"50%": 29, "90%": 59}, "percent_of_heat_by_frequency_cm-1": {"0 to 20": 31, "20 to 40": 40, "40 to 60": 20, "60 to 80": 2, "80 to 100": 2, "100 to 120": 2, "over 120": 4}, "percent_of_heat_by_branch": {"1": 16, "2": 16, "3": 22, "4": 5, "5": 7, "6": 3, "7 to 60": 30}, "modes_that_carry_the_most_heat": [{"branch": 3, "at": "q = (0, 0, 1/5)", "equivalent_wavevectors": 2, "frequency_cm-1": 19, "speed_km_per_s": 3.5, "lifetime_ps": 75, "percent_of_heat": 5.5}, {"branch": 3, "at": "q = (0, 1/5, 1/5)", "equivalent_wavevectors": 4, "frequency_cm-1": 22, "speed_km_per_s": 2.6, "lifetime_ps": 34, "percent_of_heat": 3.2}, {"branch": 3, "at": "q = (1/13, 0, 0)", "equivalent_wavevectors": 2, "frequency_cm-1": 16, "speed_km_per_s": 3.0, "lifetime_ps": 27, "percent_of_heat": 1.9}, {"branch": 2, "at": "q = (0, 1/5, 1/5)", "equivalent_wavevectors": 4, "frequency_cm-1": 15, "speed_km_per_s": 1.7, "lifetime_ps": 40, "percent_of_heat": 1.6}, {"branch": 3, "at": "q = (0, 1/5, 0)", "equivalent_wavevectors": 2, "frequency_cm-1": 16, "speed_km_per_s": 2.3, "lifetime_ps": 35, "percent_of_heat": 1.6}, {"branch": 3, "at": "q = (1/13, 0, −1/5)", "equivalent_wavevectors": 2, "frequency_cm-1": 20, "speed_km_per_s": 3.0, "lifetime_ps": 23, "percent_of_heat": 1.6}, {"branch": 3, "at": "q = (1/13, 1/5, 0)", "equivalent_wavevectors": 4, "frequency_cm-1": 21, "speed_km_per_s": 2.4, "lifetime_ps": 20, "percent_of_heat": 1.5}, {"branch": 3, "at": "q = (1/13, 1/5, −1/5)", "equivalent_wavevectors": 4, "frequency_cm-1": 23, "speed_km_per_s": 2.4, "lifetime_ps": 18, "percent_of_heat": 1.4}], "heat_capacity_weighted_anharmonic_linewidth_percent_of_frequency": 1.9, "cubic_forces_at_classical_thermal_displacements_percent_of_harmonic": 19, "four_phonon_percent_of_heat_carrying_phonons_scattering": 9, "tunnelling_percent_of_conductivity": 8}, "measured": ["Measured on Sb2Se3 (Pnma): thermal conductivity 1 W/(m K) (300 K)."], "ground_state": {"method": "r²SCAN+rVV10", "program": "dft", "energy_above_hull_meV_per_atom": 25, "magnetic_order": "none"}, "notes_on_the_results": {"notes": ["The conductivity would be 10% higher without four-phonon scattering, and 1% lower in the relaxation-time approximation.", "Our own correction for the longest sound waves, which phono3py's mesh samples poorly, gives 11% of the conductivity.", "The grains' walls are taken to scatter every phonon. The conductivity in grains includes 0.10 W/(m K) of tunnelling, which was calculated again with the walls' scattering added to the modes' widths. The values by axis within one grain include tunnelling.", "Tunnelling isn't calculated again for the mean values without four-phonon scattering and with one isotope of each element, but is held at 0.10 W/(m K).", "By the fitted force constants, the lowest optical mode at Γ is 23 cm⁻¹, moving the atoms mostly along a, with 53% of its kinetic energy on Sb (29% on Sb2 and 23% on Sb1) and 47% on Se (18% on Se1 and 15% on Se3); and the lowest mode of the waves that double the cell, at q = (0, 1/2, 0), is 17 cm⁻¹, moving the atoms mostly along a, with 52% of its kinetic energy on Sb (27% on Sb2 and 24% on Sb1) and 48% on Se (17% on Se1 and 16% on Se3). Under 40 cm⁻¹ the fit can be off by tens of cm⁻¹, and can hide a weak instability. A mode can be low because its atoms are heavy, so these shares needn't show which atom is held most loosely.", "A separate calculation of its harmonic spectrum, by frozen waves, found no imaginary mode at its own wavevectors.", "The remaining notes are on the crystal's structure and ground state.", "The crystal lies 25 meV per atom above another structure of this formula, a measured one (COD 1537807) in space group Pnma, whose strongest bonds, judged by their lengths, form chains."]}, "run_times": {"this_property": ["Drawing of randomly displaced supercells: 1 s on 4 vCPUs (AMD EPYC).", "r²SCAN+rVV10 single point, 74 runs: from 14 s (80 atoms, 2 k-points) to 88 s (100 atoms, 12 k-points) on 16 vCPUs, summing to 40 min.", "r²SCAN DFPT permittivity and Born charges with their ground state (20 atoms, 48 k-points, further k-points of its own for the field's response): 2.7 min on 16 vCPUs (AMD EPYC).", "phono3py and FourPhonon, phonon Boltzmann transport with three-phonon scattering and randomly sampled four-phonon processes, after a fit of force constants to given forces (20 atoms, 325 three-phonon q-points): 5.8 min on 16 vCPUs (AMD EPYC).", "Together these used 13 vCPU-hours."]}}